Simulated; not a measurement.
{"formula": "LiEuO2", "space_group": "Pnma", "property": "effective masses", "method": {"name": "r²SCAN without spin–orbit coupling or phonons, as the bare bands' conductivity masses, averaged over each edge's carriers at 300 K", "program": "The DFT code and BoltzTraP2 26.3.1", "known_error": "We have no test on magnets or on bands as narrow as its electrons', whose masses depend strongly on the functional, and whose real carriers often hop as small polarons."}, "notes": ["A carrier's mass is the harmonic mean over directions.", "The distance to the next band is the least at one k-point, among the states within 0.1 eV of the edge.", "A density-of-states mass is that of one band with both spins which would hold as many carriers.", "Spin–orbit coupling on its heavy atoms can change the masses markedly.", "The moments are held in their order, which a real crystal may have lost at 300 K. Another order, even of nearly the same energy, can halve or double a heavy mass.", "Coordinates of k are in the reciprocal axes of the conventional cell.", "The remaining notes are on the crystal's structure and ground state.", "A real form can lie above another if it is made at high pressure or temperature. DFT can also misrank two forms, as r²SCAN puts rutile above anatase, and hcp Co above bcc.", "r²SCAN puts Eu's filled 4f levels too high, which narrows the gap of a compound of divalent Eu or closes it, and its volume can be 5% too small. It also binds trivalent Eu too weakly, by about 0.6 eV for each Eu atom beyond its usual error, in our test against measurement.", "Beside the open 4f shell of trivalent Ce, Eu or Yb, the gap in r²SCAN usually opens at the 4f levels, and was 4 to 8 times too narrow in our tests on five oxides.", "r²SCAN can choose the wrong magnetic order, or give one to a crystal that really has none."], "caution": "Some of these results are doubtful; see the notes after them.", "structure": {"cell": {"a": 11.36, "b": 3.462, "c": 5.342}, "sites": [["Li", "4c", 0.0643, 0.25, 0.097], ["Eu", "4c", 0.3598, 0.25, 0.0466], ["O", "4c", 0.0289, 0.25, 0.7479], ["O", "4c", 0.1996, 0.25, 0.3045]], "relaxed_in": "r²SCAN", "starting_structure": "a calculated one from the Materials Project"}, "values": {"electron_mass_mₑ": 6.3, "electron_masses_by_direction_mₑ": {"along b": 4.5, "along a": 7.1, "along c": 8.8}, "electron_density_of_states_mass_mₑ": 5.3, "effective_density_of_conduction_states_at_300_K_per_cm3": 3.1e+20, "conduction_bottom_at": "near k = (0, 0.46, 0)", "distance_to_the_next_conduction_band_of_its_spin_eV": 0.0, "distance_to_the_conduction_bottom_of_the_other_spin_eV": 3.81, "hole_mass_mₑ": 2.1, "hole_masses_by_direction_mₑ": {"along b": 1.1, "along a": 2.8, "along c": 5.8}, "hole_density_of_states_mass_mₑ": 1.5, "effective_density_of_valence_states_at_300_K_per_cm3": 4.4e+19, "valence_top_at": "Γ", "distance_to_the_next_valence_band_of_its_spin_eV": 0.03, "distance_to_the_valence_top_of_the_other_spin_eV": 1.37}, "ground_state": {"method": "r²SCAN", "program": "dft", "energy_above_hull_meV_per_atom": 15, "magnetic_order": "ferromagnetic"}, "notes_on_the_results": {"notes": ["The gap of these bands, 0.12 eV, is well under HSE06's, 3.28, so their edges may be other states than the real ones, or have other shapes.", "The remaining notes are on the crystal's structure and ground state.", "Another structure of this formula, one built by analogy in space group P2_1/c, lies 8 meV per atom below the crystal.", "Its Eu has a moment of about 6 μB, which marks it as trivalent, or nearly so. The real trivalent ion has no moment in its ground state, since its orbital moment, which is left out here, cancels its spin. r²SCAN also puts its one empty majority-spin 4f level at or just above the Fermi level, which closes any real gap or makes it far too narrow."]}, "run_times": {"this_property": ["r²SCAN single point with band energies, 7 runs (16 atoms, 192 k-points, spin-polarised): from 17 s (bands at 1 k-point) to 53 s (bands at 320 k-points) on 16 vCPUs, summing to 4.1 min.", "BoltzTraP2, band interpolation and Boltzmann transport (16 atoms, 10 bands, 530 irreducible k-points): 29 s on 4 vCPUs (AMD EPYC).", "Together these used 67 vCPU-minutes."]}}